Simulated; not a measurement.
{"formula": "C4H4Br4O4Pb3", "space_group": "Pbcn", "property": "spin–orbit splittings at the band edges", "method": {"name": "r²SCAN with spin–orbit coupling", "program": "dft", "known_error": "In our tests on 11 semiconductors with no atom heavier than tellurium, r²SCAN's split-off energies were typically 5% under the measured ones (in Carrier and Wei, arXiv:cond-mat/0403409), while its gaps are usually too narrow, and its spin splittings have had only one test against measurement (Sakano et al., arXiv:1205.3005)."}, "notes": ["The bands, and so the gap, were made self-consistent with spin–orbit coupling, with no atom moved.", "The crystal has an inversion, which with time reversal keeps every level twofold, so no band's spins are split.", "Coordinates of k are in the reciprocal axes of the conventional cell.", "The remaining notes are on the crystal's structure and ground state.", "The gap in r²SCAN+rVV10 is typically 20 to 30% too narrow, by our tests.", "With spin–orbit coupling a gap in r²SCAN+rVV10 is usually too narrow, so it needn't be nearer the real one than the gap without."], "caution": "The crystal's structure or ground state is in some doubt; see the notes after the results.", "values": {"r²SCAN_gap_without_the_coupling_eV": 3.65, "r²SCAN_gap_with_the_coupling_eV": 3.03, "valence_top_at": "near k = (0.21, 0, 0)", "conduction_bottom_at": "near k = (0.33, 0, 0)", "valence_spin_splitting_meV": 0, "valence_spin_splitting_coefficient_α_eV_Å": 0, "conduction_spin_splitting_meV": 0, "conduction_spin_splitting_coefficient_α_eV_Å": 0}, "measured": ["Measured: optical gap 3.71 eV (at an unstated temperature, from a Tauc plot of absorption)."], "structure": {"cell": {"a": 8.142, "b": 14.698, "c": 10.666}, "sites": [["Pb", "4c", 0, 0.015, 0.25], ["Pb", "8d", 0.1343, 0.2489, 0.5583], ["H", "8d", 0.0811, 0.4658, 0.3798], ["H", "8d", 0.0918, 0.4672, 0.6625], ["C", "8d", 0.0266, 0.4693, 0.1809], ["C", "8d", 0.1396, 0.3912, 0.152], ["O", "8d", 0.0838, 0.3191, 0.1044], ["O", "8d", 0.2077, 0.1014, 0.6758], ["Br", "8d", 0.1363, 0.0963, 0.989], ["Br", "8d", 0.2378, 0.3337, 0.8234]], "relaxed_in": "r²SCAN+rVV10", "starting_structure": "a measured one from the Crystallography Open Database"}, "ground_state": {"method": "r²SCAN+rVV10", "program": "dft", "energy_above_hull_meV_per_atom": 74, "magnetic_order": "none"}, "notes_on_the_results": {"notes": ["Without the coupling, neither edge is a threefold level that lies clear of the other bands, so no split-off energy is given.", "The remaining notes are on the crystal's structure and ground state.", "The ground state's band edges weren't searched for again with spin–orbit coupling, so its gap with that may be too wide."]}, "run_times": {"this_property": ["r²SCAN single point, 2 runs (76 atoms): 15 s (12 k-points) and 21 s (36 k-points) on 16 vCPUs (AMD EPYC).", "r²SCAN single point with band energies, 4 runs (76 atoms, 12 k-points): from 24 s (bands at 14 k-points) to 71 s (bands at 66 k-points) on 16 vCPUs, summing to 3.2 min.", "r²SCAN+SOC single point with band energies (76 atoms, 12 k-points, with a search for the band edges over many further k-points): 66 s on 16 vCPUs (AMD EPYC).", "Together these used 79 vCPU-minutes."]}}